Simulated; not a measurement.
{"fragment": "Rh(acac)(cod)", "formula": "RhC13H19O2", "covered_by": "O*, 8 in the cell, or 5.1 a nm²", "abbreviations": {"acac": "acetylacetonate, C5H7O2", "cod": "1,5-cyclooctadiene, C8H12"}, "face": "Rh(111)", "about": "Part of a network of reactions for the thermal atomic layer deposition of Rh on itself. The slab was cut from the crystal at rev-vdW-DF2's lattice (a = 3.811 Å), and is 6.6 Å thick, with its lowest 50% of atoms held. In rev-vdW-DF2's tests of this slab with Cl, CO and an adatom, a finer k-mesh than the energies' moved an energy of adsorption by up to 0.01 eV (0.6%), a wider cell (where the site was the same) by 0.04 eV (2.1%), and more held layers by 0.06 eV (3.0%), where the percentages are of those energies' mean size. The clean slab has no moment in rev-vdW-DF2, but r²SCAN+rVV10 has a magnetic state that is 3 meV an atom lower, which isn't used.", "method": "Plane-wave PAW DFT in our DFT code. rev-vdW-DF2 made the structures and vibrations, from starts that learned potentials proposed, and r²SCAN+rVV10, optB88-vdW and RPBE are single points on those structures. optB88-vdW is close kin to rev-vdW-DF2, so their agreement shows little. RPBE has no dispersion, so it binds large fragments too weakly, to the slab and to each other. A star marks what is adsorbed. Energies are electronic, with no zero-point energy unless they say so. PET-MAD ran with D3 dispersion. The slab is Rh100, with its lowest 50 atoms held, in a cell of 1.57 nm² by 27.5 Å, with a dipole correction. Its k-mesh is 2×2 shifted for structures and 3×3 for energies, which are extrapolated from a Gaussian smearing of 0.2 eV. Each energy had a search for lower electronic states. rev-vdW-DF2's also tested for a magnet, and the other methods have spin only where it found one. In a bond or a structure the slab's atoms are marked (s) and the layer's (l), and z is from the slab's highest atom under the layer alone. Atoms count as bonded within 1.22 times the sum of their covalent radii plus 0.1 Å, and hollows of different stacking aren't told apart. Wavenumbers are with the slab held still, so by the reduced mass the stretch of a bond to one of its atoms is too low, by up to about half where that atom is much the lighter. The layer is held still too, so the stretch of a heavy atom's bond to one of its light atoms can be several times too low. The layer's copies are spectators, and whatever the equation names is added to them. Every structure has that same count, which stay whole on the slab but are arranged anew, and its energy is taken against the layer alone, as its own search arranged it, which needn't be the lowest way. What is added can squeeze the spectators into the rest of a small cell, which can cost more than on a wide face at this coverage. Only a metal atom that is added, bare or in a complex, may bond to spectators, and not if one of its ligands is their like. Any other bond to one counts as another species, and so as another step. Whether such a layer would form, or last at a process's temperature, isn't tested here.", "the_layer_alone_in_rev-vdW-DF2": {"copies_by_their_bonds": {"O to 3 Rh": 8}}, "known_errors": ["Against 9 binding energies of H, O and small molecules on Ru, Rh and Ir, derived from measurements, the mean absolute error was 0.33 eV (29% of the mean size) in rev-vdW-DF2, 0.49 (43%) in r²SCAN+rVV10, 0.33 (29%) in optB88-vdW and 0.29 (25%) in RPBE. In rev-vdW-DF2, all of them were too strong. RPBE's error is mostly that of NH₃ and two alkanes, which it binds too weakly or not at all. In rev-vdW-DF2, 7 differences between them of over 0.2 eV (0.61 on average) were 25% off, and 100% had the right sign. So rev-vdW-DF2 missed our pass mark (0.2 eV and 25%, with differences under 50% off and 85% right in sign). Trends between faces are barely tested. No measured case had a halogen, a precursor or a large ligand, or was on Mo or a compound.", "In all 26 whole reactions that were checked against tabulated enthalpies (of metal halides, carbonyls and RuO₄), all four methods put the way from the gaseous precursor to the film too far uphill, by a mean 1.6 to 1.9 eV a molecule (47% to 57% of the mean size). Their spread doesn't show this error, and how it's shared among the steps is unknown.", "That check is of clean faces. Among spectators only two values were checked, water's binding among O on Ru and CO's barrier to burning among O on Rh (with 0.44 of a layer, against the measured 0.5), and the mean absolute error was 0.18 eV (20% of the mean size) in rev-vdW-DF2, 0.33 (37%) in r²SCAN+rVV10, 0.18 (21%) in optB88-vdW and 0.27 (30%) in RPBE. These are too few for a pass.", "A lower arrangement may exist. A fragment that is no step's reactant has seldom had such a start.", "Of 161 random states and tops on covered faces, a search twice as long from another seed found one lower by over 0.1 eV for 29 (18%), by 1.12 eV at most, and only a higher one for 25. It found one for 1 of the 2 that had none.", "In 14 random cases with no spin in the narrower cells, VASP's r²SCAN+rVV10 gave the saddles' heights over their two ends within 0.008 eV of this program's on average (1.0% of their mean size), and 0.04 eV at worst."], "search": "The learned potential PET-MAD relaxed 56 starts, and then 96 changes to the lowest. The starts brought the free molecule down onto the layer or into a hole in it, or took its poses from the clean face, so a lower form may lie behind a barrier. Another learned potential relaxed the lowest again. DFT relaxed 5 of the proposed structures.", "reaction": "Rh(acac)(cod)(g) → Rh(acac)(cod)*", "its_energy_eV": {"covered": {"rev-vdW-DF2": -1.88, "r²SCAN+rVV10": -2.68, "optB88-vdW": -2.01, "RPBE": 1.62, "range": "4.30 eV, 210% of their mean size (0.80 eV without RPBE)", "signs": "differ, but only by RPBE's"}, "clean": {"rev-vdW-DF2": -2.69, "r²SCAN+rVV10": -3.38, "optB88-vdW": -2.74, "RPBE": 0.5}}, "rise_from_the_clean_face_eV": {"rev-vdW-DF2": 0.81, "r²SCAN+rVV10": 0.69, "optB88-vdW": 0.74, "RPBE": 1.11, "range": "0.42 eV, 50% of their mean size (0.12 eV without RPBE)", "signs": "agree"}, "entrance": "PET-MAD pressed the molecule through the layer onto the slab and lifted it off in several ways, and DFT relaxed only the highest point of the lowest one or two, with the height of its centre held and springs that keep its bonds from stretching far, which can raise it. A point whose layer then moved by over 0.8 Å is passed over, so the easiest way in may be lower. It lay 2.5 Å from the slab, and at -0.79 eV against the free molecule in rev-vdW-DF2. So no clear barrier over the gas was seen, but the potential may hide one further in.", "in_rev-vdW-DF2": {"bonded": "Rh to 2 Rh; C to 1 Rh (×3); O to 1 Rh (×2)", "bonded_on_the_clean_face": "Rh to 2 Rh; C to 1 Rh (×3); O to 1 Rh (×2)", "bonds_to_the_slab_Å": {"Rh1–Rh(s)": [2.9, 2.96], "C6–Rh(s)": [2.24], "O7–Rh(s)": [2.08], "C8–Rh(s)": [2.18], "C10–Rh(s)": [2.22], "O15–Rh(s)": [2.12]}, "own_bonds_Å": {"C2–C6": 1.52, "Rh1–O7": 2.22, "C6–O7": 1.36, "C6–C8": 1.47, "C8–C10": 1.44, "C10–C11": 1.51, "Rh1–O15": 2.09, "C10–O15": 1.36, "Rh1–C16": 2.12, "Rh1–C18": 2.12, "C16–C18": 1.42, "C18–C20": 1.52, "C20–C23": 1.54, "Rh1–C26": 2.13, "C23–C26": 1.51, "Rh1–C28": 2.19, "C26–C28": 1.41, "C28–C30": 1.52, "C16–C33": 1.51, "C30–C33": 1.54}, "bader_charge_e": -0.08, "bader_charges_e": {"Rh1": 0.61, "C2": 0.03, "C6": 0.51, "O7": -1.0, "C8": -0.09, "C10": 0.51, "C11": 0.02, "O15": -1.01, "C16": -0.07, "C18": -0.08, "C20": 0.05, "C23": 0.05, "C26": -0.07, "C28": -0.09, "C30": 0.05, "C33": 0.05}, "work_function_eV": {"the_layer_alone": 6.08, "with_it": 4.58}, "wavenumbers_cm-1": "41 47 61 79 86 98 115 156 165 171 174 191 232 238 240 252 257 266 279 311 319 359 365 372 390 424 444 469 482 494 509 547 562 625 667 682 768 787 812 816 823 838 853 864 881 905 938 953 964 976 981 987 991 993 998 1052 1074 1074 1140 1152 1158 1168 1200 1209 1214 1229 1248 1277 1283 1313 1318 1341 1351 1352 1355 1389 1397 1408 1410 1417 1419 1420 1435 1440 1460 1478 2841 2886 2896 2898 2904 2929 2937 2948 2952 2958 2975 2993 2993 3018 3025 3029 3032 3040 3047", "to_the_nearest_spectators_Å": ["H27–O(l) 2.36", "H17–O(l) 2.42", "H9–O(l) 2.45"], "structure_Å": "Rh1 0.00 0.00 2.52; C2 -4.15 -0.70 3.02; H3 -4.25 -1.77 2.79; H4 -3.74 -0.60 4.04; H5 -5.15 -0.24 2.99; C6 -3.21 -0.02 2.05; O7 -2.02 -0.68 1.91; C8 -3.14 1.44 2.09; H9 -4.05 1.92 2.47; C10 -1.98 2.30 2.10; C11 -2.10 3.65 2.77; H12 -1.75 3.55 3.81; H13 -3.12 4.04 2.76; H14 -1.42 4.39 2.29; O15 -0.68 1.90 2.01; C16 1.65 0.96 3.44; H17 1.77 1.93 2.93; C18 0.58 0.86 4.37; H19 -0.06 1.74 4.48; C20 0.56 -0.13 5.53; H21 0.08 0.34 6.40; H22 1.59 -0.36 5.83; C23 -0.20 -1.40 5.14; H24 0.08 -2.25 5.79; H25 -1.28 -1.25 5.30; C26 0.01 -1.78 3.69; H27 -0.78 -2.41 3.26; C28 1.23 -1.75 3.00; H29 1.28 -2.39 2.11; C30 2.59 -1.39 3.59; H31 3.36 -1.95 3.06; H32 2.62 -1.74 4.64; C33 2.90 0.12 3.50; H34 3.54 0.45 4.33; H35 3.48 0.30 2.58; Rh(s) 1.28 -0.31 -0.06; Rh(s) -1.41 -0.34 -0.05; Rh(s) -4.10 -0.29 0.01; Rh(s) -2.77 2.08 0.04; Rh(s) -0.13 2.02 -0.04; O(l) -1.43 -3.42 1.22; O(l) 2.55 3.47 1.23; O(l) -5.44 3.51 1.23"}, "run_times": ["a search for a fragment's layers with the learned potential PET-MAD (133 atoms): 1,316 s on 16 vCPUs (AMD EPYC).", "anneals by molecular dynamics, and relaxations with a learned potential, and not DFT (108 atoms): 112 s on one shared H100.", "relaxations with a learned potential, and not DFT, 2 runs (108 to 143 atoms): 1 to 2 s each on one shared H100.", "rev-vdW-DF2 relaxation of a slab in our DFT code, 9 runs (108 to 143 atoms): 73 to 1,518 s each on 16 vCPUs (AMD EPYC).", "rev-vdW-DF2 single point on a slab in our DFT code, with a search for lower electronic states, 7 runs (108 to 143 atoms): 64 to 4,110 s each on 16 vCPUs (AMD EPYC, Intel Xeon).", "a search for a fragment's poses with the learned potential PET-MAD (135 atoms): 2,110 s on 16 vCPUs (AMD EPYC).", "a search for a fragment's poses among spectators with the learned potential PET-MAD (143 atoms): 2,056 s on 16 vCPUs (AMD EPYC).", "r²SCAN+rVV10 single point on a slab in our DFT code, with a search for lower electronic states, 4 runs (108 to 143 atoms): 341 to 1,502 s each on 16 vCPUs (AMD EPYC, Intel Xeon).", "optB88-vdW single point on a slab in our DFT code, with a search for lower electronic states, 3 runs (108 to 143 atoms): 108 to 212 s each on 16 vCPUs (AMD EPYC).", "RPBE single point on a slab in our DFT code, with a search for lower electronic states, 3 runs (108 to 143 atoms): 83 to 192 s each on 16 vCPUs (AMD EPYC, Intel Xeon).", "rev-vdW-DF2 force constants of an adsorbate by finite differences in our DFT code, 6 runs (143 atoms): 2,216 to 6,493 s each on 16 vCPUs (AMD EPYC, Intel Xeon).", "rev-vdW-DF2 relaxation with a molecule's height held in our DFT code, with the learned potential PET-MAD choosing the steps, 2 runs (143 atoms): 976 to 3,738 s each on 16 vCPUs (AMD EPYC, Intel Xeon).", "rev-vdW-DF2 single point on a slab in our DFT code, with a search for lower electronic states (143 atoms): 608 s on 32 vCPUs (Intel Xeon).", "optB88-vdW single point on a slab in our DFT code, with a search for lower electronic states (143 atoms): 963 s on 32 vCPUs (Intel Xeon).", "RPBE single point on a slab in our DFT code, with a search for lower electronic states (143 atoms): 1,342 s on 32 vCPUs (Intel Xeon)."]}